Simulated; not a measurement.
{"formula": "Ca2Pd2P", "space_group": "Immm", "property": "Bader charges", "method": {"name": "r²SCAN, with Bader's analysis of the density", "program": "our DFT code", "known_error": "In our tests on over 100 crystals, our DFT code's and VASP's mean charges of an element differed by 0.01 e in the median, and by about 0.3 e at most, in perchlorates, where our DFT code's match a calculation with all the electrons."}, "notes": ["A Bader charge is not an oxidation state: in a salt it's usually smaller, and in an alloy it also counts how the atoms share the space.", "Our own script averages the atoms' charges, and gives any maximum of the density on a bond between two like atoms of a non-metal or metalloid to those atoms.", "Electrons between the atoms, as in an electride, count as an atom's unless the density has a maximum there."], "structure": {"cell": {"a": 4.268, "b": 5.467, "c": 8.576}, "sites": [["Ca", "4i", 0, 0, 0.3063], ["Pd", "4g", 0, 0.2483, 0], ["P", "2b", 0, 0.5, 0.5]], "relaxed_in": "r²SCAN", "starting_structure": "a calculated one from the Alexandria database"}, "values": {"mean_charges_e": {"Ca": 1.38, "Pd": -0.88, "P": -0.99}, "mean_basin_volumes_Å3": {"Ca": 13.8, "Pd": 23.8, "P": 25.0}}, "ground_state": {"method": "r²SCAN", "program": "our DFT code", "energy_above_hull_meV_per_atom": 101, "magnetic_order": "none"}, "run_times": {"this_property": ["Our DFT code, r²SCAN single point with Bader charges (5 atoms, 864 k-points): 20 s on 4 vCPUs (Intel Xeon)."]}}